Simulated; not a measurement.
{"formula": "La5MgSn3", "space_group": "P6_3/mcm", "property": "electric field gradients and quadrupole couplings", "method": {"name": "r²SCAN", "program": "dft", "known_error": "In our tests on 74 crystals, none a known magnet or with a U, 83 quadrupole couplings lay typically 10% from the measured ones, but small ones can be far off, and in four salts with nearly degenerate d orbitals Fe's Mössbauer splittings were mostly 1.6 to 3 times too large."}, "notes": ["The gradients are for atoms at rest. Vzz is the tensor's principal value of largest size. A coupling is the size of eQVzz/h, for the isotope's tabulated quadrupole moment Q (Stone, IAEA, INDC(NDS)-0833, 2021). A site's number counts its element's sites in the structure's order.", "Spin–orbit coupling is left out, which can move the gradients at and beside Sn. In our tests it moved some heavy elements' by next to nothing, and Bi's in Bi₂Se₃ by over half.", "The gradients are those of the magnetic state, whose order, uneven filling of the orbitals or slight distortion can give a site a gradient or an asymmetry that the structure's symmetry forbids. Where it makes a site's atoms differ, the largest is given. An NQR line leaves out the hyperfine field of that order, which would split it.", "The remaining notes are on the crystal's structure and ground state.", "r²SCAN can give a metal moments that are too large, or that the real one lacks, and can choose the wrong order."], "caution": "Some of these results are doubtful; see the notes after them.", "structure": {"cell": {"a": 9.832, "c": 6.861}, "sites": [["La", "4d", "1/3", "2/3", 0], ["La", "6g", 0.2986, 0, 0.25], ["Mg", "2b", 0, 0, 0], ["Sn", "6g", 0.6395, 0, 0.25]], "relaxed_in": "r²SCAN", "starting_structure": "a calculated one from the Alexandria database"}, "values": {"sites": {"La1": {"Vzz_1e21_V_per_m2": 10.8, "asymmetry": 0.0, "Vzz_axis": "along c (towards a neighbouring La)", "isotope": "139La", "quadrupole_coupling_size_MHz": 53.6, "highest_NQR_line_MHz": 11.5}, "La2": {"Vzz_1e21_V_per_m2": 5.41, "asymmetry": 0.3, "Vzz_axis": "at right angles to c (towards a neighbouring Sn)", "isotope": "139La", "quadrupole_coupling_size_MHz": 26.9, "highest_NQR_line_MHz": 5.72}, "Mg": {"Vzz_1e21_V_per_m2": -0.75, "asymmetry": 0.0, "isotope": "25Mg", "quadrupole_coupling_size_MHz": 3.63, "highest_NQR_line_MHz": 1.09}, "Sn": {"Vzz_1e21_V_per_m2": -6.49, "asymmetry": 0.42}}}, "ground_state": {"method": "r²SCAN", "program": "dft", "energy_above_hull_meV_per_atom": 35, "magnetic_order": "ferromagnetic"}, "notes_on_the_results": {"notes": ["At Mg and Sn, a coarser mesh of k-points may change the gradient by up to a quarter, or by 0.04 × 10²¹ V/m² where it is small."]}, "run_times": {"this_property": ["r²SCAN single point with electric field gradients, 2 runs (18 atoms, spin-polarised): 41 s (175 k-points) and 1.8 min (490 k-points) on 16 vCPUs (AMD EPYC)."]}}